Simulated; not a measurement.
{"formula": "SrHf7O15", "space_group": "P-1", "property": "refractive index and optical absorption", "method": {"name": "r²SCAN by independent particles, moved to HSE06's gap, without excitons, local fields, phonons or spin–orbit coupling", "program": "dft", "known_error": "In our tests on 54 crystals with direct gaps over 1.2 eV, it missed the refractive index measured below the gap by 3% on average, while Abbe numbers were about a quarter too high, and absorption near the edge was often only half the measured."}, "notes": ["Coordinates of k are in the reciprocal axes of the conventional cell.", "The remaining notes are on the crystal's structure and ground state.", "The gap in r²SCAN is typically 20 to 30% too narrow, by our tests."], "structure": {"cell": {"a": 7.337, "b": 7.368, "c": 10.238, "alpha": 88.3, "beta": 88.32, "gamma": 90}, "sites": [["Sr", "2i", 0.0049, 0.2524, 0.2426], ["Hf", "2i", 0.0056, 0.2465, 0.7448], ["Hf", "2i", 0.2413, 0.5227, 0.4876], ["Hf", "2i", 0.2432, 0.0137, 0.4957], ["Hf", "2i", 0.2645, 0.0207, 0.9953], ["Hf", "2i", 0.2731, 0.483, 1.0001], ["Hf", "2i", 0.4823, 0.2452, 0.74], ["Hf", "2i", 0.4968, 0.7276, 0.7321], ["O", "2i", 0.031, 0.4754, 0.6169], ["O", "2i", 0.0308, 0.9745, 0.3823], ["O", "2i", 0.0488, 0.9566, 0.116], ["O", "2i", 0.0694, 0.5532, 0.1176], ["O", "2i", 0.2355, 0.2649, 0.8747], ["O", "2i", 0.2523, 0.1951, 0.6407], ["O", "2i", 0.2574, 0.7077, 0.3325], ["O", "2i", 0.2688, 0.2857, 0.3898], ["O", "2i", 0.2709, 0.7731, 0.5978], ["O", "2i", 0.2862, 0.7535, 0.8891], ["O", "2i", 0.3035, 0.2385, 0.1178], ["O", "2i", 0.4536, 0.491, 0.6258], ["O", "2i", 0.462, 0.0048, 0.3604], ["O", "2i", 0.4667, 0.9183, 0.1052], ["O", "2i", 0.476, 0.5317, 0.1283]], "relaxed_in": "r²SCAN", "starting_structure": "a calculated one from the Open Quantum Materials Database"}, "values": {"refractive_index_at_long_wavelengths": 2.04, "electronic_permittivity": 4.17, "refractive_index_at_589_nm": 2.07, "refractive_index_at_589_nm_by_polarisation": {"at 34° from b": 2.06, "at 39° from a": 2.07, "at 21° from c": 2.09}, "birefringence_at_long_wavelengths": 0.029, "birefringence_at_589_nm": 0.031, "abbe_number": 48, "onset_of_direct_absorption_at_1_per_μm_eV": 6.11, "onset_above_band_gap_eV": 0.23, "onset_of_direct_absorption_at_10_per_μm_eV": 6.48, "direct_absorption_at_589_nm_per_μm": 0, "efficiency_of_an_ideal_solar_cell_0.5_μm_thick_by_direct_absorption_percent": 0.0}, "ground_state": {"method": "r²SCAN", "program": "dft", "energy_above_hull_meV_per_atom": 73, "magnetic_order": "none"}, "notes_on_the_results": {"notes": ["Every transition is moved up by 1.14 eV, which makes the least direct gap 5.91 eV, as in HSE06. That is also its band gap, to within 0.02 eV.", "The transition across r²SCAN's least direct gap, at the zone-boundary point k = (0.5, −0.5, 0), is weak: its Kane energy 2|p|²/m is 0.06 eV, as a mean over polarisations. The first transition at that point whose mean Kane energy is 1 eV or more lies 0.82 eV higher.", "Some polarisation reaches 1 per μm at 5.95 eV, and at 6.18 eV all of them do, a spread of 0.24 eV. The first polarisation lies at 25° from a and the last at 14° from b, 70° apart. In between, the strongest absorption falls back to 1.5 per μm, at 6.11 eV.", "Up to 13 eV, the mean ε₂, smoothed by 0.1 eV, has a peak of 6.2 at 9.7 eV.", "The onsets share the error of HSE06's gap. In our tests on crystals other than halides to which it gave 4 to 6 eV, HSE06 missed 14 measured band gaps by 0.4 eV on average, nearly always too narrow, and 28 edges of absorption by as much, either way."]}, "run_times": {"this_property": ["HSE06 single point with band energies (46 atoms, 12 k-points, bands at 7 k-points): 48 s on 32 vCPUs (AMD EPYC).", "r²SCAN single point with independent-particle optics (46 atoms, 36 k-points, 18-point k-mesh for the optics, 487 bands, k·p interpolation between the k-points): 3.6 min on 16 vCPUs (Intel Xeon).", "r²SCAN single point with independent-particle optics (46 atoms, 36 k-points, 1 k-point for the optics, 161 empty bands): 96 s on 16 vCPUs (Intel Xeon).", "Together these used 1.8 vCPU-hours."]}}